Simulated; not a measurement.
{"formula": "CuAl2O4", "space_group": "P1", "property": "magnetic ground state among collinear orders", "method": {"name": "r²SCAN+U (U = 3 eV on Cu)", "program": "dft", "known_error": "It can choose the wrong order, or give one to a crystal that really has none, and on three antiferromagnets of divalent Cu in our tests, r²SCAN with a U made the strongest coupling 1.3 to 1.9 times the measured one. Its competing phases and elements may have used any of our builds. Put on one zero, their energies agreed within 0.13 meV per atom in nine of ten, but about one magnetic run in fifty ended in another state."}, "notes": ["The moments are spins alone, and a site's is that within a sphere whose radius is about 0.4 of its atom's shortest bond.", "A label such as Cu3 counts that element's sites, in the structure's order.", "In our tests on ten oxides and oxychlorides of divalent Cu, the gap in r²SCAN with a U missed measured ones by 0.4 eV on average, and was from 1.0 too narrow to 0.4 too wide.", "With a U, an order of the d orbitals can distort a crystal far more than it really does."], "caution": "Some of these results are doubtful; see the notes after them.", "values": {"magnetic_order": "antiferromagnetic", "kind_of_order_is_decided_in_this_method": false, "net_moment_μB_per_formula_unit": 0.0, "site_moments_μB": {"Cu3": [0.68, -0.68], "Cu6": [0.68, -0.68], "Cu4": [0.72, -0.72], "Cu1": [0.69, -0.69], "Cu8": [0.72, -0.72], "Cu7": [0.7, -0.7], "Cu5": [0.72, -0.72], "Cu2": [0.74, -0.74], "O22": [0.11, -0.11], "O3": [0.11, -0.11], "O27": [0.04, -0.04], "O7": [0.06, -0.06], "O10": [0.05, -0.05], "O31": [0.05, -0.05], "O32": [0.07, -0.07], "O14": [0.08, -0.08], "O17": [0.11, -0.11], "O6": [0.05, -0.05], "O18": [0.04, -0.04], "O15": [0.05, -0.05], "O29": [0.05, -0.05], "O25": [0.03, -0.03], "O23": [0.05, -0.05], "O2": [0.11, -0.11]}, "list_of_orders": [{"order": "the ground state's order (spins opposed in all of the Cu2–Cu3 pairs at 3.13 Å, half of the Cu6–Cu8 pairs at 3.36 Å, all of the Cu2–Cu7 pairs at 3.57 Å, none of the Cu7–Cu8 pairs at 5.27 Å and all of the Cu1–Cu8 pairs at 5.29 Å)", "energy_meV_per_magnetic_atom": -8.3}, {"order": "spins opposed in all of the Cu2–Cu3 pairs at 3.13 Å, half of the Cu6–Cu8 pairs at 3.36 Å, none of the Cu2–Cu7 pairs at 3.57 Å, none of the Cu7–Cu8 pairs at 5.27 Å and none of the Cu1–Cu8 pairs at 5.29 Å", "energy_meV_per_magnetic_atom": -7.9}, {"order": "spins opposed in all of the Cu2–Cu3 pairs at 3.13 Å, none of the Cu6–Cu8 pairs at 3.36 Å, all of the Cu2–Cu7 pairs at 3.57 Å, all of the Cu7–Cu8 pairs at 5.27 Å and all of the Cu1–Cu8 pairs at 5.29 Å", "energy_meV_per_magnetic_atom": -7.8}, {"order": "parallel spins", "energy_meV_per_magnetic_atom": 0}]}, "structure": {"cell": {"a": 5.683, "b": 5.685, "c": 19.029, "alpha": 90.81, "beta": 97.84, "gamma": 119.63}, "sites": [["Cu", "1a", 0, 0, 0], ["Cu", "1a", 0.0184, 0.4725, 0.4909], ["Cu", "1a", 0.0632, 0.2726, 0.3398], ["Cu", "1a", 0.1127, 0.0672, 0.185], ["Cu", "1a", 0.3093, 0.6587, 0.9693], ["Cu", "1a", 0.5116, 0.2395, 0.7474], ["Cu", "1a", 0.639, 0.7994, 0.4358], ["Cu", "1a", 0.8224, 0.8966, 0.7176], ["Al", "1a", 0.0518, 0.5379, 0.0919], ["Al", "1a", 0.0625, 0.7798, 0.8415], ["Al", "1a", 0.0649, 0.2721, 0.8421], ["Al", "1a", 0.0657, 0.7778, 0.3405], ["Al", "1a", 0.0805, 0.0092, 0.591], ["Al", "1a", 0.1395, 0.546, 0.6842], ["Al", "1a", 0.3275, 0.1387, 0.4659], ["Al", "1a", 0.4894, 0.7529, 0.2464], ["Al", "1a", 0.5508, 0.0369, 0.0919], ["Al", "1a", 0.5508, 0.5377, 0.0915], ["Al", "1a", 0.5576, 0.2704, 0.3405], ["Al", "1a", 0.5701, 0.7775, 0.8421], ["Al", "1a", 0.5772, 0.0149, 0.5903], ["Al", "1a", 0.5833, 0.512, 0.5909], ["Al", "1a", 0.623, 0.3079, 0.9315], ["Al", "1a", 0.8001, 0.4094, 0.2137], ["O", "1a", 0.1556, 0.5976, 0.2719], ["O", "1a", 0.1628, 0.0709, 0.7862], ["O", "1a", 0.1941, 0.8489, 0.0462], ["O", "1a", 0.1964, 0.0844, 0.2867], ["O", "1a", 0.1965, 0.5884, 0.7842], ["O", "1a", 0.2015, 0.3855, 0.0383], ["O", "1a", 0.2233, 0.3118, 0.5339], ["O", "1a", 0.2305, 0.8642, 0.5302], ["O", "1a", 0.4217, 0.9695, 0.3958], ["O", "1a", 0.424, 0.9465, 0.8998], ["O", "1a", 0.4256, 0.7217, 0.1511], ["O", "1a", 0.4319, 0.4621, 0.894], ["O", "1a", 0.4435, 0.2001, 0.6422], ["O", "1a", 0.4429, 0.4203, 0.4049], ["O", "1a", 0.4599, 0.706, 0.6502], ["O", "1a", 0.4672, 0.2508, 0.1497], ["O", "1a", 0.6492, 0.8337, 0.0384], ["O", "1a", 0.6669, 0.301, 0.5302], ["O", "1a", 0.6697, 0.112, 0.2719], ["O", "1a", 0.6794, 0.348, 0.0296], ["O", "1a", 0.6866, 0.588, 0.279], ["O", "1a", 0.7054, 0.0883, 0.7932], ["O", "1a", 0.7157, 0.6233, 0.7861], ["O", "1a", 0.716, 0.8314, 0.5448], ["O", "1a", 0.8957, 0.6792, 0.1499], ["O", "1a", 0.9018, 0.2409, 0.1462], ["O", "1a", 0.9206, 0.4626, 0.3873], ["O", "1a", 0.9305, 0.9652, 0.896], ["O", "1a", 0.9457, 0.1919, 0.6503], ["O", "1a", 0.9505, 0.6952, 0.6446], ["O", "1a", 0.9535, 0.4759, 0.8999], ["O", "1a", 0.9792, 0.9575, 0.4056]], "relaxed_in": "r²SCAN+U (U = 3 eV on Cu)", "starting_structure": "a calculated one from the Materials Project"}, "ground_state": {"method": "r²SCAN+U", "program": "dft", "energy_above_hull_meV_per_atom": 57}, "notes_on_the_results": {"notes": ["By their coarse meshes of k-points, the list's energies can be several meV off.", "The crystal's structure is within 0.1 Å of space group Cm.", "The crystal's relaxation began in space group Cm with 56 atoms in the primitive cell, and didn't keep that symmetry.", "Another structure of this formula, one from the Materials Project in space group I4_1/amd, lies 15 meV per atom below the crystal.", "The magnetic order is undecided, since the lowest states are too close to rank with confidence. One of them has a net moment of 0.5 μB per formula unit, and the values are for another. Spins are opposed in all of the Cu2–Cu3 pairs at 3.17 Å and in all of the Cu3–Cu4 pairs at 3.25 Å.", "This is the lowest state found from 51 collinear starts. The list's distances and energies, per Cu, are from rougher runs with fewer k-points, on the structure relaxed from parallel spins. With the two compared states relaxed and with the full k-points, this state lies 9.2 meV per Cu below parallel spins. The list leaves out further states, from −7.8 up.", "The electrons with a U may settle in several states, and this is the lowest that a search found in this cell. The orbitals with a U have less symmetry than the starting structure, and the atoms were free to follow."]}}